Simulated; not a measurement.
{"formula": "MgScO(BO3)", "space_group": "Pmc2_1", "property": "effective masses", "method": {"name": "r²SCAN without spin–orbit coupling or phonons, as the bare bands' conductivity masses, averaged over each edge's carriers at 300 K", "program": "The DFT code and BoltzTraP2 26.3.1", "known_error": "We have no test on bands as narrow as its holes', whose masses depend strongly on the functional, and whose real carriers often hop as small polarons, while in our tests the electrons' masses of 12 semiconductors were 8% off HSE06's."}, "notes": ["A carrier's mass is the harmonic mean over directions.", "The distance to the next band is the least at one k-point, among the states within 0.1 eV of the edge.", "Values are capped at 50 mₑ. A heavier mass is only rough, and the interpolation's noise can make it far too light.", "Coordinates of k are in the reciprocal axes of the conventional cell.", "The remaining notes are on the crystal's structure and ground state.", "The gap in r²SCAN is typically 20 to 30% too narrow, by our tests."], "caution": "The crystal's structure or ground state is in some doubt; see the notes after the results.", "structure": {"cell": {"a": 3.217, "b": 9.445, "c": 9.432}, "sites": [["Mg", "2a", 0, 0.0596, 0], ["Mg", "2a", 0, 0.3163, 0.4782], ["Sc", "2b", 0.5, 0.1667, 0.7064], ["Sc", "2b", 0.5, 0.4451, 0.1983], ["B", "2a", 0, 0.3707, 0.9267], ["B", "2b", 0.5, 0.1249, 0.2724], ["O", "2a", 0, 0.1333, 0.5866], ["O", "2a", 0, 0.2412, 0.8639], ["O", "2a", 0, 0.381, 0.0728], ["O", "2a", 0, 0.497, 0.8495], ["O", "2b", 0.5, 0.0035, 0.3566], ["O", "2b", 0.5, 0.1082, 0.129], ["O", "2b", 0.5, 0.2583, 0.3348], ["O", "2b", 0.5, 0.3678, 0.611]], "relaxed_in": "r²SCAN", "starting_structure": "a calculated one from the Materials Project"}, "values": {"electron_mass_mₑ": 1.7, "electron_masses_by_direction_mₑ": {"along a": 0.74, "along c": 2.7, "along b": "over 50"}, "electron_density_of_states_mass_mₑ": 2.8, "effective_density_of_conduction_states_at_300_K_per_cm3": 1.2e+20, "conduction_bottom_at": "Γ", "distance_to_the_next_conduction_band_eV": 0.1, "hole_mass_mₑ": 8.4, "hole_masses_by_direction_mₑ": {"along b": 4.7, "along a": 10, "along c": 20}, "hole_density_of_states_mass_mₑ": 14, "effective_density_of_valence_states_at_300_K_per_cm3": 1.3e+21, "valence_top_at": "near k = (0.17, 0.5, 0.28)", "distance_to_the_next_valence_band_eV": 0.0}, "ground_state": {"method": "r²SCAN", "program": "dft", "energy_above_hull_meV_per_atom": 18, "magnetic_order": "none"}, "notes_on_the_results": {"notes": ["Electrons, whose edge lies at Γ: 0.74 mₑ along a, 2.71 along c and 79 along b, with a harmonic mean of 1.72. Their density-of-states mass, with all bands and valleys, is 2.80 mₑ. At the edge's own wavevector, the next band lies 0.30 eV higher. Among the states within 0.1 eV of the edge, that vertical distance falls to about 0.10 eV.", "The remaining notes are on the crystal's structure and ground state.", "The crystal lies 18 meV per atom above another structure of this formula, one from OQMD in space group Pnma."]}, "run_times": {"this_property": ["r²SCAN single point with band energies, 5 runs (28 atoms, 32 k-points): from 11 s (bands at 40 k-points) to 53 s (bands at 320 k-points) on 16 vCPUs (AMD EPYC), summing to 3.0 min.", "r²SCAN single point with band energies (28 atoms, 32 k-points, bands at 1 k-point): 16 s on 4 vCPUs (AMD EPYC).", "BoltzTraP2, band interpolation and Boltzmann transport (28 atoms, 4 bands, 482 irreducible k-points): 4 s on 4 vCPUs (AMD EPYC).", "Together these used 50 vCPU-minutes."]}}